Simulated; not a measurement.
{"formula": "LaRuAl4", "space_group": "Pmma", "property": "Mössbauer parameters", "of": {"nucleus": "99Ru"}, "method": {"name": "r²SCAN", "program": "dft", "known_error": "In our tests its isomer shifts missed 11 measured ones by 0.06 mm/s on average, of a range of 1.9."}, "notes": ["The parameters are for atoms at rest. Velocities are for the γ ray of 89.4 keV. The coupling is eQVzz, for the excited level's tabulated quadrupole moment Q of +231 mb (Stone, IAEA, INDC(NDS)-0833, 2021).", "The isomer shift is against Ru metal, from the density at the nucleus by a straight line that is fitted to the measured shifts of 11 sites. Four of those are complex ions, which we calculated in salts of our own choice. We haven't compared this nucleus's calculated couplings with measured ones."], "structure": {"cell": {"a": 7.804, "b": 4.173, "c": 7.093}, "sites": [["La", "2e", 0.25, 0, 0.3786], ["Ru", "2e", 0.25, 0, 0.8095], ["Al", "2a", 0, 0, 0], ["Al", "2f", 0.25, 0.5, 0.0397], ["Al", "4j", 0.0688, 0.5, 0.7057]], "relaxed_in": "r²SCAN", "starting_structure": "a calculated one from the Alexandria database"}, "values": {"sites": {"Ru": {"isomer_shift_mm_per_s": -0.22, "quadrupole_coupling_mm_per_s": -0.22, "Vzz_1e21_V_per_m2": -2.9, "asymmetry": 0.55, "Vzz_axis": "along b"}}}, "ground_state": {"method": "r²SCAN", "program": "dft", "energy_above_hull_meV_per_atom": 37, "magnetic_order": "none"}, "notes_on_the_results": {"notes": ["By Löwdin's projections, Ru's d orbitals hold 7.69 electrons, and dxy + dx²−y² − (dxz + dyz)/2 − dz² is 0.00, with z along the axis of Vzz. These counts move charge from anions to cations, so they compare only between sites with like neighbours, and to about 0.03 electron. A positive imbalance makes Vzz more positive, but uneven p orbitals, which aren't counted, often outweigh it."]}, "run_times": {"this_property": ["r²SCAN single point with electric field gradients, 2 runs (12 atoms): 7 s (400 k-points) and 15 s (792 k-points) on 16 vCPUs (AMD EPYC).", "r²SCAN single point (12 atoms, 400 k-points): 10 s on 16 vCPUs (AMD EPYC).", "Together these used 8.5 vCPU-minutes."]}}